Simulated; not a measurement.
{"formula": "CaLaNpO6", "space_group": "P-31c", "property": "band gap", "method": {"name": "HSE06, without phonons or spin–orbit coupling, but for the values that name the coupling", "program": "dft", "known_error": "In our three tests on gaps that end in an empty f level, HSE06 without spin–orbit coupling lay 0 to 1.1 eV above the measured optical gap."}, "notes": ["The change that spin–orbit coupling makes to the gap is from HSE06 made self-consistent with it."], "structure": {"cell": {"a": 5.78, "c": 9.768}, "sites": [["Ca", "2c", "1/3", "2/3", 0.25], ["La", "2b", 0, 0, 0], ["Np", "2d", "2/3", "1/3", 0.25], ["O", "12i", 0.0403, 0.3744, 0.638]], "relaxed_in": "r²SCAN", "starting_structure": "a calculated one from the Alexandria database"}, "values": {"band_gap_eV": 3.02, "gap_type": "indirect, but nearly direct", "valence_top_at": "Γ", "conduction_bottom_at": "M", "least_direct_gap_eV": 3.03, "least_direct_gap_at": "Γ", "band_gap_with_spin_orbit_eV": 2.68, "gap_type_with_spin_orbit": "direct, or nearly so", "least_direct_gap_with_spin_orbit_eV": 2.68}, "ground_state": {"method": "r²SCAN", "program": "dft", "energy_above_hull_meV_per_atom": 74, "band_gap_eV": 1.34, "band_gap_with_spin_orbit_eV": 1.06, "magnetic_order": "none"}, "run_times": {"this_property": ["HSE06 single point with band energies, 2 runs (18 atoms): 43 s (18 k-points, bands at 1 k-point) and 2.3 min (75 k-points, bands at 4 k-points) on 16 vCPUs (Intel Xeon).", "HSE06+SOC single point with band energies (18 atoms, 18 k-points, bands at 1 k-point): 4.2 min on 16 vCPUs (AMD EPYC).", "Together these used 1.9 vCPU-hours."]}}